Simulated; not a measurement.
{"formula": "NaCaF3", "space_group": "Pnma", "property": "relaxed structure and formation energy", "method": {"name": "r²SCAN", "program": "dft", "known_error": "On oxides and halides in our tests, it missed measured formation enthalpies by 0.07 eV per atom and volumes by 1% on average. Its competing phases and elements may have used any of our builds. Put on one zero, their energies agreed within 0.13 meV per atom in nine of ten, but about one magnetic run in fifty ended in another state."}, "notes": ["A learned potential took the relaxation's first steps, and DFT finished it. No distortion of lower symmetry was looked for, except any that an order of spins or orbitals brings, so the crystal may be unstable against one.", "The hull is built from a list of measured and predicted phases of these elements, in the same method. Most of those were relaxed by a learned potential and then loosely by DFT, which in a few left the potential's cell as it was.", "A label such as F1 counts that element's sites, in the structure's order.", "The formation energy is relative to bcc Na, fcc Ca and F₂ molecules.", "Our list of phases has no other structure of this formula, so none was compared.", "The gap of a halide in r²SCAN is typically 25 to 35% too narrow, by our tests."], "values": {"formation_energy_eV_per_atom": -3.658, "energy_above_hull_meV_per_atom": 70, "cohesive_energy_eV_per_atom": 4.82, "band_gap_eV": 7.42, "gap_is_direct": true, "least_direct_gap_eV": 7.42, "density_g_per_cm3": 2.8, "volume_Å3_per_atom": 14.26, "magnetic_order": "none", "dimensions_of_bonding": 3, "is_polar": false, "nearest_neighbours_Å": {"Ca–F": 2.23, "Na–F": 2.26}, "neighbours": {"Na": "8 F (4 at 2.26 to 2.33 and 4 at 2.84 to 2.97 Å)", "Ca": "6 F (4 at 2.23 and 2 at 2.27 Å) [CaF₆ octahedron, angles 85 to 95°]", "F1": "2 Ca at 2.27 Å and 2 Na at 2.29 and 2.33 Å", "F2": "2 Ca at 2.23 Å and 3 Na (1 at 2.26, 1 at 2.84 and 1 at 2.97 Å)"}, "shortest_distances_of_other_pairs_Å": {"Na–Ca": 3.39}, "lowest_mixture_of_other_formulas": [{"formula": "CaF2", "space_group": "Fm-3m", "share_of_atoms": 0.6, "formation_energy_eV_per_atom": -4.245, "structure_is_from": "the Materials Project"}, {"formula": "NaF", "space_group": "Fm-3m", "share_of_atoms": 0.4, "formation_energy_eV_per_atom": -2.951, "structure_is_from": "the Materials Project"}], "energy_above_that_mixture_meV_per_atom": 70}, "structure": {"cell": {"a": 5.959, "b": 8.319, "c": 5.751}, "sites": [["Na", "4c", 0.0515, 0.25, 0.507], ["Ca", "4a", 0, 0, 0], ["F", "4c", 0.4189, 0.25, 0.366], ["F", "8d", 0.1818, 0.5709, 0.323]], "relaxed_in": "r²SCAN", "before_relaxation": {"source": "a guess, made by putting other elements into another crystal's structure, and relaxing or resizing it with learned potentials", "space_group": "Pnma", "cell": {"a": 5.928, "b": 8.317, "c": 5.799}, "sites": [["Na", "4c", 0.0485, 0.25, 0.4997], ["Ca", "4a", 0, 0, 0], ["F", "4c", 0.4149, 0.25, 0.3687], ["F", "8d", 0.1766, 0.5679, 0.3268]]}}, "notes_on_the_results": {"notes": ["Through its 8 F, Na shares faces with 2 Ca, edges with 4 Na and 4 Ca, and corners with 6 Na and 2 Ca. Through its 6 F, Ca shares faces with 2 Na, edges with 4 Na, and corners with 2 Na and 6 Ca (Ca–F–Ca 133 to 136°).", "The relaxed crystal is itself among the listed phases, one built by analogy with a form of KCaF₃.", "No moments survive from a start with parallel spins.", "The band gap is direct, at Γ."]}, "run_times": {"relaxation_and_ground_state": ["The learned potential PET-MAD, first guess at the structure, which DFT may not use (20 atoms): 12 s on 4 vCPUs (AMD EPYC).", "r²SCAN single point, 2 runs (20 atoms): 25 s (150 k-points) and 29 s (36 k-points, spin-polarised) on 4 vCPUs (Intel Xeon).", "r²SCAN relaxation (20 atoms, 36 k-points, 5 steps): 4 s on 16 vCPUs (AMD EPYC).", "r²SCAN single point with band energies (20 atoms, 36 k-points, bands at 72 k-points): 12 s on 16 vCPUs (Intel Xeon).", "r²SCAN single point with band energies (20 atoms, 36 k-points, bands at 4 k-points): 15 s on 4 vCPUs (Intel Xeon).", "Together these used 9.7 vCPU-minutes."]}}